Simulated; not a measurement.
{"formula": "CsNpWO6", "space_group": "Imma", "property": "altermagnetism and spin splitting", "method": {"name": "r²SCAN+U (U = 1 eV on Np and 3 eV on W)", "program": "dft", "known_error": "Its classing of a given order agreed with a second analysis for all 137 antiferromagnets in our tests, so it is as sure as the calculated order and structure."}, "notes": ["The values leave out spin–orbit coupling.", "The remaining notes are on the crystal's structure and ground state.", "The moments on neptunium are the spins alone, without the orbital moment, which opposes the spin and is usually as large or larger. The real moments on neptunium, and their order, may be quite different, or they may vanish.", "With spin–orbit coupling a gap in r²SCAN+U is usually too narrow, so it needn't be nearer the real one than the gap without.", "r²SCAN+U can choose the wrong magnetic order, or give one to a crystal that really has none."], "caution": "The crystal's structure or ground state is in some doubt; see the notes after the results.", "structure": {"cell": {"a": 7.411, "b": 7.822, "c": 10.844}, "sites": [["Cs", "4e", 0, 0.25, 0.6145], ["Np", "4a", 0, 0, 0], ["W", "4c", 0.25, 0.25, 0.25], ["O", "4e", 0, 0.25, 0.2968], ["O", "4e", 0, 0.25, 0.9284], ["O", "16j", 0.2027, 0.0771, 0.1303]], "relaxed_in": "r²SCAN+U (U = 1 eV on Np and 3 eV on W)", "starting_structure": "a calculated one from the Alexandria database"}, "values": {"is_altermagnet": false, "largest_spin_moment_within_a_sphere_μB": 1.82, "best_other_order_less_best_altermagnet_meV_per_magnetic_atom": -2.1}, "ground_state": {"method": "r²SCAN+U", "program": "dft", "energy_above_hull_meV_per_atom": 42, "magnetic_order": "antiferromagnetic"}, "notes_on_the_results": {"notes": ["In the calculated order, spins are opposed in all of the Np–Np pairs at 3.91 Å. The real crystal's pattern can be another.", "It isn't an altermagnet, since a translation takes one spin's atoms to the other's, which makes the two spins' bands the same at every k-point. Of the orders that were searched, the best altermagnet lies 2.1 meV per Np higher. That compares the best order of each sort on the structure and k-points of the search's rougher runs, and so leaves out what each gains by relaxing.", "The remaining notes are on the crystal's structure and ground state.", "The ground state's band edges weren't searched for again with spin–orbit coupling, so its gap with that may be too wide."]}}